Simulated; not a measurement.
{"formula": "V6CoNi", "space_group": "Pm-3", "property": "orbital make-up of the electronic states", "method": {"name": "r²SCAN, with Löwdin's projections of the states", "program": "our DFT code", "known_error": "In our tests on 61 crystals, our DFT code and VASP agreed within 0.05 eV on a centre and 1 point on a share nine times in ten, but another choice of orbitals often changes a share by 10 to 60% of itself, and typically moves a centre by 0.1 eV, or by 0.3 for an early metal's d and 0.7 for a metal's p."}, "notes": ["Our DFT code projects the states on free atoms' orbitals, made orthogonal by Löwdin's method, and our own script averages over energy, so counts and shares are approximate.", "A shell's centre is the mean energy of the middle 80% of its filled states, over all its element's atoms, and its marks are the means around their 10% and 90% points. Its count includes its share of the bonds, so a formally empty shell has one too.", "Energies are from the Fermi level, and states are counted down to −12 eV, or −17 for V 3d. A shell may have gaps between its marks, so its centre is a mean and needn't be a level. Weight in a distant band can pull a mark far out, and the centre too.", "Densities of states are of both spins, and are converged to about 5%, except beside narrow peaks and in dips. Those at the Fermi level are averaged over about 0.1 eV, so beside a steep edge they take in its tail.", "The rest of the states lies in shells that aren't named, such as most elements' outer s, or in no orbital, as between the atoms. Most metals' empty p shells aren't projected on, so their neighbours' counts and shares take in part of that weight.", "The remaining notes are on the crystal's structure and ground state.", "r²SCAN puts the magnetic metals Cr, Fe and Co too low in energy beside many of their compounds, so one that has been made can seem unstable, most of all where that element is among its competing phases."], "structure": {"cell": {"a": 4.625}, "sites": [["V", "6f", 0.249, 0, 0.5], ["Co", "1a", 0, 0, 0], ["Ni", "1b", 0.5, 0.5, 0.5]], "relaxed_in": "r²SCAN", "starting_structure": "a calculated one from the Materials Project"}, "values": {"filled_shells": {"V 3d": {"electrons_per_atom": 4.0, "centre_eV": -1.97, "lower_mark_eV": -3.9, "upper_mark_eV": -0.6}, "Co 3d": {"electrons_per_atom": 7.8, "centre_eV": -2.37, "lower_mark_eV": -3.6, "upper_mark_eV": -1.0}, "Ni 3d": {"electrons_per_atom": 8.7, "centre_eV": -2.85, "lower_mark_eV": -3.8, "upper_mark_eV": -1.3}}, "states_at_the_fermi_level_per_eV_per_atom": 0.98, "mean_states_per_eV_per_atom_in_ranges_from_the_fermi_level": {"−1.5 to 0 eV": 1.11, "−0.3 to 0 eV": 0.64, "0 to 0.3 eV": 1.64, "0 to 1.5 eV": 1.11}, "shares_at_the_fermi_level_percent": {"V 3d": 72, "Ni 3d": 13, "Co 3d": 9, "the rest": 6}, "states_at_the_fermi_level_per_eV_per_atom_of_its_element": {"V 3d": 0.94, "Co 3d": 0.7, "Ni 3d": 1.03}}, "ground_state": {"method": "r²SCAN", "program": "our DFT code", "energy_above_hull_meV_per_atom": 3, "magnetic_order": "none"}, "notes_on_the_results": {"notes": ["Within 1.5 eV of the Fermi level the density of states, per eV and atom and averaged over about 0.1 eV, is highest (1.84) at +0.20 eV. It stays above half of that from −0.03 to +0.78 eV. Within 1.5 eV of the Fermi level it is lowest (0.54) at +1.05 eV."]}, "run_times": {"this_property": ["Our DFT code, r²SCAN single point with density of states (8 atoms, 8×8×8 k-mesh, 14×14×14 k-mesh for the density of states): 32 s on 4 vCPUs (AMD EPYC)."]}}